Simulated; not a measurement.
{"formula": "Y3BiSb2", "space_group": "Immm", "property": "optical response and colour of a metal", "method": {"name": "r²SCAN+rVV10", "program": "dft", "known_error": "In our tests on 21 metals, its reflectance near 633 nm missed the measured one by 4 percentage points in the median, but by 19 to 28 in copper, TiN and AuAl₂, and in an earlier test by 38 in VN."}, "notes": ["The spectrum is that of independent particles, without local fields or spin–orbit coupling. The free electrons' damping isn't calculated, but taken as 0.1 eV. The transitions between bands are smeared by 0.1 eV, and their lifetimes, which would smooth peaks and dips, are left out.", "A reflectance is a flat surface's at normal incidence, and the colour is that of its mirror reflection in daylight. They and ε are means over polarisations. The film is free-standing and has that mean ε, and the sunlight is AM1.5G. The sphere is far smaller than the wavelength, and a value for a range is a mean over photon energy.", "The lowest plasmon is taken as the first energy at which ε₁ rises through zero with an ε₂ under 2, or under 5 if that zero is sharp. The strongest peak of energy loss can lie far higher. Over 8 eV ε₁ often grazes zero, so the plasmon can be many eV wide, and another zero could have counted. Its energy hasn't been tested against measurement."], "values": {"unscreened_plasma_energy_of_free_electrons_eV": 2.21, "polarisation_of_plasmon_and_onset": "none, as they are those of the mean ε", "lowest_plasmon_eV": 14.92, "interband_onset_eV": null, "reflectance_percent": {"450 nm": 39, "550 nm": 40, "633 nm": 40, "650 nm": 40}, "permittivity_at_633_nm": {"ε1": 8.8, "ε2": 12}, "interband_ε2": {"0.5 eV": 3.2, "0.75 eV": 0.74, "1 eV": 8.1, "1.25 eV": 15, "1.5 eV": 14, "2 eV": 12, "3 eV": 11, "5 eV": 9.7}, "colour_CIELAB": {"L*": 69, "a*": 0, "b*": 1, "C*": 1}, "sunlight_absorbed_by_an_opaque_piece_percent": 60, "daylight_through_a_10_nm_film_percent": 34, "width_of_hyperbolic_range_eV": 0.0, "absorption_of_a_small_sphere_in_water_um2_per_um3": {"400 to 700 nm": 12, "700 to 1350 nm": 4.3}, "mean_interband_ε2_from_800_to_2500_nm": 8.3}, "structure": {"cell": {"a": 4.396, "b": 6.221, "c": 13.197}, "sites": [["Y", "2a", 0, 0, 0], ["Y", "4i", 0, 0, 0.3301], ["Bi", "2d", 0.5, 0, 0.5], ["Sb", "4j", 0.5, 0, 0.1657]], "relaxed_in": "r²SCAN+rVV10", "starting_structure": "a calculated one from the Alexandria database"}, "ground_state": {"method": "r²SCAN+rVV10", "program": "dft", "energy_above_hull_meV_per_atom": 1, "magnetic_order": "none"}, "notes_on_the_results": {"notes": ["The mean ε₁ first rises through zero at 0.56 eV, but with an ε₂ of 4.9 that is too damped to count as a plasmon. With such a loss a zero counts only if its width is under a fifth of its energy, and this one's width is 0.14 eV, which depends on the assumed damping. The lowest zero that is sharp, or has little loss, is the plasmon at 14.92 eV.", "Up to 8 eV, the mean ε₂ of the transitions between bands has local peaks of 15 at 1.3 eV and 8.8 at 6.8 eV. It is already over 1 at 0.3 eV, the lowest energy that is looked at, so no onset is given. A clear window, in which it stays under 1 just above the plasmon, is looked for only where the plasmon lies under 5 eV.", "Between 0.5 and 5 eV, a small sphere of it in water absorbs with its most prominent peak at 0.53 eV, where its cross-section for each volume is 9.1 μm² per μm³ and ε is −1.7 + 5.5i for the polarisation that absorbs most. By 5 eV that cross-section has risen further, to 55. The sphere's plasmon needs ε₁ near −3.5 and a small ε₂."]}, "run_times": {"this_property": ["r²SCAN+rVV10 single point with independent-particle optics (6 atoms, 320 k-points, 160-point k-mesh for the optics, 105 bands, k·p interpolation between the k-points): 33 s on 4 vCPUs (AMD EPYC)."]}}